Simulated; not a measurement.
{"formula": "FePt3O8", "space_group": "P6_3mc", "property": "magnetic moments under pressure", "method": {"name": "r²SCAN, from cells of slightly less and more volume with the shape and atoms relaxed, at 0 K", "program": "dft", "known_error": "In our tests of r²SCAN on three strongly magnetic metals, the net moment's fall with pressure was within 12% of the measured one in two of them, but three times too small in YFe₂, and in 29 crystals whose d ln m/d ln V was 1 or more, another meta-GGA found no magnetic order in half, and typically differed by a factor of two in the rest."}, "notes": ["The values leave out spin–orbit coupling.", "The remaining notes are on the crystal's structure and ground state.", "Without a U, r²SCAN can turn an insulating oxide or halide with moments into a metal.", "r²SCAN can give a metal moments that are too large, or that the real one lacks, and can choose the wrong order."], "caution": "The crystal's structure or ground state is in some doubt; see the notes after the results.", "structure": {"cell": {"a": 6.112, "c": 8.683}, "sites": [["Fe", "2b", "1/3", "2/3", 0], ["Pt", "6c", 0.1678, 0.8322, 0.2964], ["O", "2a", 0, 0, 0.1852], ["O", "2b", "1/3", "2/3", 0.4096], ["O", "6c", 0.1625, 0.8375, 0.9113], ["O", "6c", 0.4769, 0.5231, 0.1676]], "relaxed_in": "r²SCAN", "starting_structure": "a calculated one from the Alexandria database"}, "values": {"log_moment_slope_with_log_volume": 0.65, "hydrostatic_bulk_modulus_GPa": 114}, "ground_state": {"method": "r²SCAN", "program": "dft", "energy_above_hull_meV_per_atom": 94, "magnetic_order": "ferromagnetic"}, "notes_on_the_results": {"notes": ["With 2% less and more volume (steps of 0.02 in ln V), and the shape and atoms relaxed, in the same magnetic order, the pressure changes by +2.38 and −2.19 GPa, which is a bulk modulus of 114 GPa. Each 1% of volume changes a by 0.15% and c by 0.71%.", "The integral of the spin density's size, which is 0.40 μB per atom, changes by −1.30% when squeezed and by +1.31% when stretched, so d ln m/d ln V is 0.65. The net moment doesn't change.", "The remaining notes are on the crystal's structure and ground state.", "The Fe ions lie on a symmetry axis and, by a rough count from the net moment, may have their d level partly filled. Uniform strains that split it led to no clearly lower state, but no run started from a Jahn–Teller distortion that alternates from ion to ion. So r²SCAN could have missed a gap that needs such a distortion, or an order of the orbitals or charges."]}, "run_times": {"this_property": ["r²SCAN relaxation in a fixed cell, 5 runs (24 atoms, 384 k-points, spin-polarised): from 46 s (1 step) to 87 s (5 steps) on 16 vCPUs (AMD EPYC), summing to 5.4 min."]}}